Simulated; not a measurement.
{"title": "GeH₂ leaving (*Ge)(*Si)GeH₂, on Si₀.₅Ge₀.₅(100)-(2×1), with one H on each dimer atom (after 1 H₂), at site 5", "sort": "desorption of a product", "process": "chemical etching, by neutral molecules or atoms in a vacuum, with no ions, light or solvent", "equation": "(*Ge)(*Si)GeH₂ → the surface without it + GeH₂(g)", "notation": "A star marks an atom that is bound to the rest of the solid, a dot a dangling bond, and (g) one molecule or atom in the gas.", "surface": "Si₀.₅Ge₀.₅(100)-(2×1), with one H on each dimer atom. The surface had already been through (*Ge)(*Si)(*SiH)GeH + H₂(g) → (*Ge)(*Si)GeH₂ + *SiH₂. Each earlier step gave the lowest such product that a search found, whatever its barrier.", "series": [{"series": "A surface atom desorbs with its end groups (the atom's end groups: H₂; the atom's bonds to the solid: 2; the earlier steps: 1 × H₂; what leaves with it: H₂)", "what_changes": "the surface and its site", "here": "Si₀.₅Ge₀.₅(100)-(2×1), with one H on each dimer atom; site 5; (*Ge)(*Si)GeH₂"}], "method": {"slab": "The slab was cut from the bulk crystal, with 7 atomic layers and an H-capped back. The lowest 2 layers and their H are held. For this record DFT relaxed all but the 32 held atoms of the slab's 82 (Ge₂₈Si₂₈H₂₆), in a periodic cell of 11.07 by 11.07 Å at 90° (1.22 nm²) that is 25 Å high. The cell's sides and the held atoms' places were set beforehand, with our DFT code, another plane-wave PAW code.", "dft": "Plane-wave PAW DFT in VASP 6.6.1, with a cutoff of 500 eV, a 2×2 mesh of k-points shifted from Γ by 0.5 and 0.5 of a step, Gaussian smearing of 0.01 eV and a dipole correction. Each gas is one molecule in a box, at the same cutoff. The PAW datasets are VASP's Ge_GW, Ge_d, H_GW and Si, whose projectors are applied in real space on slabs. Of an element's two, the one with the d shell as valence is for its atoms in the bonds that the search named, those that leave, those bound to N, O or F before the step, and a gas's. Structures were converged on r²SCAN+rVV10's own forces, to 0.03 eV/Å unless a doubt says otherwise, by our optimiser, in which a learned potential only chooses the next point. Each energy is then a single point from a fresh start, with its total moment held at a whole number. Where a closed shell on a slab had orbitals that polarise easily, or a narrow gap, a start with opposed moments was tried too, and a triplet if that won, if the gap was narrow or, in r²SCAN+rVV10, if one atom had filled and empty levels close together. A molecule with a small gap was tried at other total moments. Other methods began from r²SCAN+rVV10's moments, and on a slab kept an open shell's total. The lowest state is given, and that search can miss a lower one. The values in HSE06-D3(BJ), rev-vdW-DF2 and RPBE are such single points on r²SCAN+rVV10's structures, and not those methods' own minima or saddles. RPBE has no dispersion term, so can put a state that dispersion binds, as it does a large adsorbed molecule, far too high. Short launches in RPBE start each run, seed its spins, and print the charges of r²SCAN+rVV10's orbitals, which they then hold still. Their energies and forces, of which VASP can warn, aren't used. HSE06's exact exchange is on VASP's coarser grid (PRECFOCK = Fast), which by an estimate puts about 1% of such cases off by 0.02 to 0.05 eV, or over 10% of a small value.", "search": "Paths were searched with the potential PET-MAD (PET-MAD-S 1.6, learned from r²SCAN without spin), with D3(BJ) added. From 2 choices of reacting atoms it relaxed 80 poses with the bonds half made, tried to climb from 2 of them to saddles, and drove the bonds from 10 other starts, and found 9 paths, repeats included. The choices were of these sorts: directly; with its two neighbours drawn together. 2 of the lowest paths were then tried in DFT. The record gives the lowest, preferring those without side reactions. A lower path, or another reaction altogether, may exist. Beside those counts, a second search from 23 new starts, with another learned potential, offered DFT no further path. The lowest product was also sought by a second search, from new starts.", "clusters": "A value “on a cluster” is the slab's in HSE06-D3(BJ), plus the named method's less HSE06-D3(BJ)'s on H20Ge6Si6, which is cut from each structure around the reacting atoms, with H on its 16 cut bonds. A gas is its own cluster. Those runs are PySCF's, all-electron and scalar-relativistic (X2C), with density fitting and no counterpoise correction. The functionals are in x2c-TZVPPall with added diffuse functions, and the VV10 and rVV10 terms are evaluated on densities that were converged without them. Whatever the cluster leaves out, such as most of a molecule's binding by dispersion, stays the hybrid's. As a test of the cut, the change from r²SCAN+rVV10 to HSE06-D3(BJ) in the reaction energy differs by 0.11 eV between cluster and slab, or 3% of that value. In six steps of deposition, ωB97M-V's values on a cluster lay a mean 0.07 eV (6%) from its values on the whole slab in our DFT code, mostly binding more, and 0.19 eV (25%) for one adsorption.", "zero_point_terms": "They are harmonic, from the vibrations of 13 atoms at and around the reacting bonds, with all the others held. DFT's are from central differences of 0.03 Å, which soften the turning of an X–H, so that a free H₂'s or HF's reads up to about 200i cm⁻¹. "}, "known_errors": ["Against seven measured activation energies of eliminations from silanes, halodisilanes and germanes in the gas, r²SCAN+rVV10 with zero-point terms was off by 0.18 eV on average (8%), and missed our mark on the changes between like reactions (0.28 eV off, or about 100% of their mean size). On those molecules ωB97M-V (7%) and CCSD(T) (5%) met our marks. Taking SiF₂, SiCl₂, GeCl₂ or GeBr₂ out of a whole dimer on a perfect (100) terrace needed about twice the energy that their measured desorption temperatures imply (2.1 eV or 93% more, for an assumed prefactor of 10¹⁴ per second), which missed our mark, so a real face probably loses them by another route. These checks, and any counts of repeated searches, are from calculations in our DFT code, another code. The quickest 26 of 28 steps that were searched afresh in both codes had the same sort of outcome, though in one a search found only a part of the path. Their r²SCAN+rVV10 barriers and other energies differed by a mean 0.018 eV (under 2%), and by at most 0.05 eV but for two reaction energies (0.13 and 0.28 eV), whose searches probably found different products. The other 2 weren't compared.", "In a random 44 steps with a whole barrier, a harder search from another seed moved that by a mean 0.04 eV (3%), and lowered no highest saddle by over 0.05 eV, but in two it found only a barrier 0.3 or 0.5 eV (5 or 48%) higher. Of eight with a partial or stray path, it lowered one by 1.05 eV (75% of those barriers' mean). Of 11 with no barrier, it gave a saddle in one. ", "Energies are electronic ones, extrapolated to no smearing, with no zero-point, thermal or entropy terms and no spin–orbit coupling. They hold for this slab and coverage, and the slab's size wasn't varied for this case.", "A surface that earlier steps prepared may not be in its lowest form. "], "doubts": ["The alloy is one random arrangement, with each layer half Ge and every dimer Si–Ge, whereas Ge gathers at a real face."], "reacting_bonds": {"mechanism_searched": "The reacting Ge atom and its H₂ are drawn away from every atom that holds them.", "site_and_mechanism": "directly", "bonds_to_break": ["Ge54–Si43", "Ge54–Ge46"]}, "outcome": "No saddle was found. The atoms were dragged into the product's bonding, and fell out of it when they were let go. So as far as it was followed, the step needs only the rise to the products apart. The rest of the way to the gas wasn't calculated.", "values": [{"quantity": "rise with no saddle", "definition": "The energy of the products apart less that of the surface before the step. r²SCAN+rVV10 found no saddle on the way. The other methods didn't test for one.", "eV": {"r²SCAN+rVV10": 4.16, "HSE06-D3(BJ)": 4.29, "rev-vdW-DF2": 3.58, "RPBE": 2.94, "ωB97M-V on a cluster": 4.24}, "agreement": "The slab's 3 methods with dispersion span 0.71 eV, or 17% of r²SCAN+rVV10's value.", "zero_point_term_to_add_eV": {"r²SCAN+rVV10": -0.17}}, {"quantity": "reaction energy", "definition": "The energy of the products apart less that of the surface before the step. It's negative where the step releases energy. The surface after is the lowest of 2 relaxed forms.", "eV": {"r²SCAN+rVV10": 4.16, "HSE06-D3(BJ)": 4.29, "rev-vdW-DF2": 3.58, "RPBE": 2.94, "ωB97M-V on a cluster": 4.24}, "agreement": "The slab's 3 methods with dispersion agree on the sign, and span 0.71 eV, or 17% of r²SCAN+rVV10's value. RPBE, without dispersion, has the same sign as r²SCAN+rVV10.", "zero_point_term_to_add_eV": {"r²SCAN+rVV10": -0.17}}], "notes": ["A separate search over sites and conformers found no product of this equation alone that lies more than 0.05 eV below this path's."], "states": {"about": "All of these are r²SCAN+rVV10's, unless a key names another method. An atom's number is its place in the cell, and a bonded neighbour is any atom within about 1.3 times the sum of the covalent radii, which at a saddle can be a mere contact. Energies count from the surface before the step, with any arriving gas far away. Stiff vibrations are the harmonic ones above 1300 cm⁻¹, of the atoms around the reacting bonds alone. A slab's gap and edges are those of the whole thin slab at its k-points, surface states and underside included, so they aren't the material's own. Those points omit Γ, so they can overstate even the slab's gap, and serve only to compare states. Where a molecule has no bound empty level, its LUMO is a state of its box. The dipole is the whole cell's, and is positive where its positive end is on top. Bader's charges are left out where their basins were doubtful, and on a slab with covalent bonds between like atoms, where their signs can mislead. Hirshfeld's are on another scale, and are usually several times smaller. ", "in_order": [{"state": "the surface before the step", "is": "a minimum", "energy_eV": 0.0, "lengths_Å": {"Ge54–Si43": 2.39, "Ge54–Ge46": 2.43}, "stiff_vibrations_per_cm": [2063, 2107, 2157, 2160], "bonded_neighbours_Å": {"Si43": "Si51 2.35, Si35 2.37, Si34 2.38, Ge54 2.39", "Ge46": "Si53 2.39, Ge54 2.43, Ge38 2.44, Ge33 2.45", "Ge54": "H81 1.53, H78 1.54, Si43 2.39, Ge46 2.43"}, "hirshfeld_charges_e": {"Si43": 0.0, "Ge46": -0.01, "Ge54": 0.1}, "gap_eV": {"r²SCAN+rVV10": 1.76, "HSE06-D3(BJ)": 2.15}, "band_edges_from_the_vacuum_eV": {"r²SCAN+rVV10": {"highest_filled": -5.07, "lowest_empty": -3.31}, "HSE06-D3(BJ)": {"highest_filled": -5.27, "lowest_empty": -3.12}}, "dipole_e_Å": 0.01}, {"state": "the path's start", "is": "a minimum", "energy_eV": 0.0, "lengths_Å": {"Ge54–Si43": 2.39, "Ge54–Ge46": 2.43}}, {"state": "the path's end", "is": "no minimum, but the point to which the atoms were dragged", "energy_eV": 3.78, "lengths_Å": {"Ge54–Si43": 3.79, "Ge54–Ge46": 4.24}}, {"state": "the surface after the step", "is": "a minimum", "stiff_vibrations_per_cm": [2151, 2156], "bonded_neighbours_Å": {"Si43": "Si35 2.36, Si34 2.39, Si51 2.42", "Ge46": "Ge38 2.44, Ge33 2.47, Si53 2.49"}, "hirshfeld_charges_e": {"Si43": 0.02, "Ge46": 0.0}, "gap_eV": {"r²SCAN+rVV10": 0.71, "HSE06-D3(BJ)": 1.03}, "band_edges_from_the_vacuum_eV": {"r²SCAN+rVV10": {"highest_filled": -5.17, "lowest_empty": -4.46}, "HSE06-D3(BJ)": {"highest_filled": -5.34, "lowest_empty": -4.31}}, "dipole_e_Å": -0.04}, {"state": "the leaving gas", "is": "a molecule of GeH₂", "stiff_vibrations_per_cm": [1907, 1920], "bonded_neighbours_Å": {"Ge54": "H78 1.59, H81 1.59"}, "hirshfeld_charges_e": {"Ge54": 0.23}, "homo_lumo_gap_eV": {"r²SCAN+rVV10": 2.44, "HSE06-D3(BJ)": 3.16}}]}, "structures": {"about": "Positions in Å of the reacting groups and the atoms that hold them, with the vacuum along +z. The minima and saddles are r²SCAN+rVV10's. The slab is periodic in its plane, so two bonded atoms may be printed a cell apart.", "the path's start": "Ge33 2.71 5.46 12.59; Si34 5.57 8.31 12.62; Si35 2.72 11.01 12.43; Ge38 0.03 8.37 12.44; Si43 4.12 9.74 13.85; Ge46 1.31 6.95 13.95; Si51 4.99 11.52 15.13; Si53 -0.54 6.05 15.15; Ge54 2.90 8.24 15.25; H78 3.92 7.24 15.83; H81 2.24 8.94 16.44", "the surface after the step": "Ge33 2.75 5.50 12.62; Si34 5.53 8.27 12.65; Si35 2.70 10.98 12.40; Ge38 0.05 8.39 12.41; Si43 3.88 9.53 13.84; Ge46 1.57 7.23 13.93; Si51 4.85 11.35 15.11; Si53 -0.36 6.20 15.12"}, "run_times": ["search for the lowest product with the learned potential PET-MAD and D3(BJ), 2 runs (82 atoms): 116 to 235 s each on 16 vCPUs (AMD EPYC).", "relaxations with the learned potential PET-MAD and D3(BJ) (82 atoms): 143 s on 8 vCPUs (AMD EPYC).", "search for the step's paths with the learned potential PET-MAD and D3(BJ) (82 atoms): 466 s on 16 vCPUs (AMD EPYC).", "starts for a second search with the learned potential PET-MAD and D3(BJ) (82 atoms): 135 s on 8 vCPUs (AMD EPYC).", "searches for saddles and their ends with a learned potential, and not DFT (82 atoms): 13 s on one shared H100.", "first guesses at the step's saddles with the learned potential PET-MAD and D3(BJ) (82 atoms): 154 s on 16 vCPUs (AMD EPYC).", "relaxations with a learned potential, and not DFT (79 atoms): 3 s on one shared H100.", "checks of the proposed structures with the learned potential PET-MAD and D3(BJ) (82 atoms): 19 s on 8 vCPUs (AMD EPYC).", "single points of a molecule or a capped cluster in HSE06-D3(BJ), ωB97M-V, r²SCAN+rVV10, in a triple-zeta basis, in PySCF, 2 runs (29 to 32 atoms): 482 to 610 s each on 16 vCPUs (Intel Xeon).", "single points of a molecule or a capped cluster in HSE06-D3(BJ), ωB97M-V, r²SCAN+rVV10, in a triple-zeta basis, in PySCF (3 atoms): 10 s on 8 vCPUs (AMD EPYC)."]}